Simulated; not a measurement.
{"formula": "Mg4CoSn", "space_group": "Immm", "property": "magnetic ground state among collinear orders", "method": {"name": "r²SCAN", "program": "dft", "known_error": "On metals of V to Ni other than oxides and halides in our tests, it told rightly whether a magnet has a net moment or is an antiferromagnet in 82 of 96, made strong magnets' net moments 14% too large on average, and gave moments to 13 of 22 that have no magnetic order. Its competing phases and elements may have used any of our builds. Put on one zero, their energies agreed within 0.13 meV per atom in nine of ten, but about one magnetic run in fifty ended in another state."}, "notes": ["The moments are spins alone, and a site's is that within a sphere whose radius is about 0.4 of its atom's shortest bond.", "The values with spin–orbit coupling rest on a further run, with no atom moved and the spins started along c. All the others leave it out.", "The polarisation is averaged over about 0.1 eV.", "Moments that are too large can reverse the polarisation's sign, as they do in iron.", "r²SCAN puts the magnetic metals Cr, Fe and Co too low in energy beside many of their compounds, so one that has been made can seem unstable, most of all where that element is among its competing phases.", "In our tests r²SCAN made most magnetic metals' net moments too large, a few by over half. A weak moment can be several times too large, and even a large one may not be real."], "caution": "Some of these results are doubtful; see the notes after them.", "values": {"magnetic_order": "ferromagnetic", "kind_of_order_is_decided_in_this_method": true, "net_moment_μB_per_formula_unit": 1.06, "magnetisation_T": 0.1, "site_moments_μB": {"Co": 1.4, "Sn": -0.05}, "spin_polarisation_at_fermi_level_percent": 54, "with_spin_orbit": {"sizes_of_spin_moments_μB": {"Co": 1.39}, "net_spin_moment_μB_per_formula_unit": 1.05}, "without_it_on_the_same_k_points": {"sizes_of_spin_moments_μB": {"Co": 1.39}, "net_spin_moment_μB_per_formula_unit": 1.05}, "list_of_orders": [{"order": "parallel spins", "energy_meV_per_magnetic_atom": 0}, {"order": "spins opposed in none of the Co–Co pairs at 2.39 Å, none at 2.50 Å, none at 7.44 Å and all at 7.74 Å", "energy_meV_per_magnetic_atom": 3.1}, {"order": "spins opposed in none of the Co–Co pairs at 2.39 Å, none at 2.50 Å, all at 7.44 Å and half at 7.74 Å", "energy_meV_per_magnetic_atom": 7.4}, {"order": "spins opposed in all of the Co–Co pairs at 2.39 Å, none at 2.50 Å, all at 7.44 Å and half at 7.74 Å", "energy_meV_per_magnetic_atom": 121}]}, "structure": {"cell": {"a": 4.887, "b": 7.438, "c": 13.58}, "sites": [["Mg", "4g", 0, 0.298, 0], ["Mg", "4i", 0, 0, 0.1744], ["Mg", "8l", 0, 0.2695, 0.3701], ["Co", "4e", 0.2558, 0, 0], ["Sn", "4j", 0.5, 0, 0.3159]], "relaxed_in": "r²SCAN", "starting_structure": "a calculated one from the Alexandria database"}, "ground_state": {"method": "r²SCAN", "program": "dft", "energy_above_hull_meV_per_atom": 84}, "notes_on_the_results": {"notes": ["By their coarse meshes of k-points, the list's energies can be several meV off.", "This is the lowest state found from 11 collinear starts. The list's distances and energies, per Co, are from rougher runs with fewer k-points, on the structure relaxed from parallel spins. With the full k-points, and relaxed only where that promised a gain, the best other state lies 6.3 meV per Co higher. The list leaves out further states, from +125 up."]}}